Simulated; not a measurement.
{"formula": "C4H14Cl2NO8Sm", "space_group": "P2_1", "property": "Pockels effect", "method": {"name": "r²SCAN perturbation theory for χ⁽²⁾, the Raman tensors and the Born charges, and r²SCAN+rVV10 finite displacements for the vibrations at Γ, in a clamped cell at 0 K and at low optical frequency", "program": "Our DFT code, with our own scripts for combining those by Veithen, Gonze and Ghosez's formula", "known_error": "In our tests on ten bulk crystals with gaps over 1.5 eV in r²SCAN, a main entry was typically 16% from the measured one and 0.6 to 1.3 times it, but three or four times off against films of AlN and GaN, and other entries were rougher."}, "notes": ["r is in Voigt's notation, with x along a, y along b and z normal to both. Symmetry gives the entries that aren't listed, and all change sign in the inverted crystal.", "Each largest value is over all polarisations of the light and directions of the field. The field's sense, which isn't given, is the one that makes r positive, and its parts' signs follow that.", "A field E changes the refractive index n by −n³rE/2.", "The groups that contain hydrogen are held in one orientation here. In a real crystal such groups often turn or are disordered, which can average their share of the effect away.", "The electrons' and the ions' parts are given for the six largest entries only.", "The tests that give the known error had no compound of Sm.", "The remaining notes are on the crystal's structure and ground state.", "Sm is calculated as trivalent, with its 4f electrons held in the core, so their moment and levels are left out. Its PAW file is pslibrary's, regenerated with an added f projector that was set by agreement with VASP.", "Sm's empty 4f level may really lie below the conduction band, and narrow the gap.", "The gap in r²SCAN+rVV10 is usually too narrow, unless a real 4f level lies inside it."], "caution": "Some of these results are doubtful; see the notes after them.", "structure": {"cell": {"a": 9.019, "b": 7.321, "c": 9.201, "beta": 91.35}, "sites": [["N", "2a", 0.156, 0.0162, 0.2838], ["H", "2a", 0.0613, 0.0211, 0.2182], ["H", "2a", 0.1228, 1.0145, 0.3903], ["H", "2a", 0.1569, 0.7349, 0.2577], ["H", "2a", 0.1667, 0.4221, 0.2597], ["H", "2a", 0.1839, 0.7203, 0.6525], ["H", "2a", 0.1706, 0.0345, 0.6852], ["H", "2a", 0.2212, 0.1289, 0.2672], ["H", "2a", 0.2194, 0.4095, 0.0978], ["H", "2a", 0.2066, 0.8813, 0.0184], ["H", "2a", 0.2443, 0.5835, 0.7702], ["H", "2a", 0.2391, 0.3486, 0.4854], ["H", "2a", 0.2331, 0.1751, 0.7984], ["H", "2a", 0.3402, 0.7175, 0.068], ["H", "2a", 0.3837, 0.2609, 0.5584], ["Sm", "2a", 0.4837, 0.8846, 0.717], ["C", "2a", 0.2376, 0.8458, 0.2499], ["C", "2a", 0.2967, 0.8516, 0.0969], ["C", "2a", 0.3575, 0.8114, 0.3666], ["C", "2a", 0.4191, 0.9905, 0.0764], ["O", "2a", 0.254, 0.4043, 0.2001], ["O", "2a", 0.2617, 0.073, 0.7361], ["O", "2a", 0.2747, 0.6768, 0.7004], ["O", "2a", 0.3426, 0.3178, 0.4703], ["O", "2a", 0.3534, 0.9016, 0.4813], ["O", "2a", 0.4483, 0.0998, 0.1791], ["O", "2a", 0.4517, 0.6895, 0.3388], ["O", "2a", 0.4849, 0.9897, 0.9577], ["Cl", "2a", 0.0088, 0.3976, 0.425], ["Cl", "2a", 0.1253, 0.3962, 0.8969]], "relaxed_in": "r²SCAN+rVV10", "starting_structure": "a measured one from the Crystallography Open Database"}, "values": {"largest_r_pm_per_V": 1.03, "largest_n3r_pm_per_V": 4.07, "largest_n3r_over_the_permittivity_along_the_field_pm_per_V": 0.75, "of_the_largest_r": {"light_polarised": "at θ = 82° from z and φ = 121° from x", "field": "at θ = 62° from z and φ = 49° from x", "electrons_part_pm_per_V": 0.24, "ions_part_pm_per_V": 0.79, "clamped_permittivity_along_the_field": 5.51}, "r_pm_per_V": {"r22": -0.95, "r61": 0.71, "r63": 0.46, "r43": -0.33, "r32": 0.3, "r52": 0.22, "r12": 0.1, "r41": 0.05}, "electrons_parts_pm_per_V": {"r22": -0.21, "r61": 0.22, "r63": 0.12, "r43": -0.18, "r32": -0.16, "r52": 0.12}, "ions_parts_pm_per_V": {"r22": -0.74, "r61": 0.49, "r63": 0.34, "r43": -0.15, "r32": 0.46, "r52": 0.1}, "refractive_indices_for_light_polarised": {"along b": 1.571, "at θ = 76° from z and φ = 0° from x": 1.594, "at θ = 14° from z and φ = 180° from x": 1.623}}, "ground_state": {"method": "r²SCAN+rVV10", "program": "our DFT code", "energy_above_hull_meV_per_atom": 59, "magnetic_order_without_4f_moments": "none"}, "notes_on_the_results": {"notes": ["The electrons' response keeps r²SCAN's own gap, which is about 5.5 eV on its k-mesh, though a mesh can miss the band edges. The cell is clamped, as above its acoustic resonances, so the part that a piezoelectric strain adds is left out.", "With the force constants stiffer by an assumed error of 0.06 eV/Å², the largest r would be about 0.94 pm/V. With them as much softer, it could change far more.", "The product n³r is largest for about the same light and field as r.", "The ratio of n³r to the clamped permittivity along the field is largest for about the same light and field as n³r. That permittivity is 5.42.", "The remaining notes are on the crystal's structure and ground state.", "Its volume ends 5% smaller than in the measured structure from which it began. The calculation leaves out thermal and zero-point expansion."]}, "run_times": {"this_property": ["Our DFT code, r²SCAN DFPT Raman tensors and χ⁽²⁾ with their ground state (60 atoms, 12 k-points, 4×4×4 k-mesh for the field's response in a reduced basis): 34 min on 16 vCPUs (AMD EPYC).", "Our DFT code, r²SCAN+rVV10 finite-difference Γ-point phonons with their ground state (60 atoms, 16 k-points): 2.0 h on 16 vCPUs (AMD EPYC).", "Our DFT code, r²SCAN DFPT permittivity and Born charges with their ground state (60 atoms, 16 k-points): 6.1 min on 16 vCPUs (Intel Xeon).", "Together these used 42 vCPU-hours."]}}